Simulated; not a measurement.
{"formula": "GdCuW2O8", "space_group": "P-1", "property": "refractive index and optical absorption", "method": {"name": "r²SCAN by independent particles, moved to HSE06's gap, without excitons, local fields, phonons or spin–orbit coupling", "program": "dft", "known_error": "We have no test on magnets, and in our tests on 54 other crystals with direct gaps over 1.2 eV, it missed the refractive index measured below the gap by 3% on average."}, "notes": ["In a magnet one shift for all transitions is crude, and those within an ion's own shell, which colour many such crystals, are missing. If p, d or f levels of W form a band edge, spin–orbit coupling mixes them, which can brighten a weak or forbidden transition, though not one that parity forbids, and can shrink the spread between polarisations. r²SCAN misplaces the f levels of Gd, so the transitions from or to them are unreliable.", "The onsets share the error of HSE06's gap. In our tests on 25 oxides of early transition metals to which it gave 2 to 4 eV, HSE06 missed the measured gap, mostly an edge of absorption, by 0.4 eV on average, and was usually too wide.", "Coordinates of k are in the reciprocal axes of the conventional cell.", "The remaining notes are on the crystal's structure and ground state.", "r²SCAN binds monovalent Cu in oxides too weakly against divalent Cu and the metal, by about 0.1 eV for each Cu atom in our test against measurement. So it makes Cu₂O unstable against CuO and Cu, though the real one is stable.", "The gap in r²SCAN is typically 20 to 30% too narrow, by our tests.", "r²SCAN can choose the wrong magnetic order, or give one to a crystal that really has none."], "caution": "Some of these results are doubtful; see the notes after them.", "structure": {"cell": {"a": 7.018, "b": 7.282, "c": 7.394, "alpha": 114.45, "beta": 115.82, "gamma": 90.59}, "sites": [["Gd", "2i", 0.1767, 0.2849, 0.4512], ["Cu", "2i", 0.2735, 0.6835, 0.0588], ["W", "2i", 0.2521, 0.2957, 0.0189], ["W", "2i", 0.3524, 0.8926, 0.7055], ["O", "2i", 0.0304, 0.3072, 0.0822], ["O", "2i", 0.1363, 0.9845, 0.8017], ["O", "2i", 0.172, 0.3351, 0.7756], ["O", "2i", 0.1807, 0.6349, 0.558], ["O", "2i", 0.2868, 0.9821, 0.504], ["O", "2i", 0.3842, 0.1827, 0.2616], ["O", "2i", 0.4489, 0.5432, 0.2419], ["O", "2i", 0.4845, 0.8288, 0.0171]], "relaxed_in": "r²SCAN", "starting_structure": "a measured one from the Crystallography Open Database"}, "values": {"refractive_index_at_long_wavelengths": 2.24, "electronic_permittivity": 5.01, "refractive_index_at_589_nm": 2.36, "refractive_index_at_589_nm_by_polarisation": {"at 28° from c": 2.22, "at 35° from a": 2.37, "at 37° from b": 2.48}, "birefringence_at_long_wavelengths": 0.177, "birefringence_at_589_nm": 0.254, "abbe_number": 9.9, "onset_of_direct_absorption_at_1_per_μm_eV": 2.79, "onset_above_band_gap_eV": 0.05, "onset_of_direct_absorption_at_10_per_μm_eV": 2.95, "direct_absorption_at_589_nm_per_μm": 0, "efficiency_of_an_ideal_solar_cell_0.5_μm_thick_by_direct_absorption_percent": 7.0}, "ground_state": {"method": "r²SCAN", "program": "dft", "energy_above_hull_meV_per_atom": 21, "magnetic_order": "ferromagnetic", "kind_of_order_is_decided_in_this_method": false}, "notes_on_the_results": {"notes": ["Every transition is moved up by 1.21 eV, which makes the least direct gap 2.79 eV, as in HSE06. The band gap in HSE06 is 2.74 eV, and without phonons nothing is absorbed between the two.", "The transition across r²SCAN's least direct gap, at a point near k = (0, 0.17, −0.57), is weak: its Kane energy 2|p|²/m is 0.15 eV, as a mean over polarisations. That is summed over the 2 transitions within about 0.03 eV of the lowest. No transition at that point up to 3.0 eV higher has a mean Kane energy of 1 eV.", "Some polarisation reaches 1 per μm at 2.79 eV, and at 2.98 eV all of them do, a spread of 0.19 eV. The first polarisation lies at 13° from b and the last at 13° from a, 80° apart.", "Up to 10 eV, the mean ε₂, smoothed, has peaks of 1.3 at 3.0 eV, 3.3 at 3.8 eV and 7.1 at 6.9 eV.", "Sunlight (AM1.5G) offers 3.6 mA/cm² above the band gap of 2.74 eV, of which a film 500 nm thick on a mirror, with no reflection at its front, absorbs 3.1 by direct transitions. With only the radiative loss of a perfect absorber with that gap, a film's efficiency would be 7.0%.", "Spin–orbit coupling, which is left out, narrows the band gap by an estimated 0.05 eV, and may move the onsets by as much. The Abbe number would be lower, with the edge so near to blue light.", "The remaining notes are on the crystal's structure and ground state.", "The magnetic order is undecided, since the lowest states are too close to rank with confidence."]}, "run_times": {"this_property": ["HSE06 single point with band energies (24 atoms, 3×3×3 k-mesh, bands at 10 k-points, spin-polarised): 1.9 min on 16 vCPUs (AMD EPYC).", "r²SCAN single point with independent-particle optics, 2 runs (24 atoms, 150 k-points, spin-polarised): 1.9 min (1 k-point for the optics, 78 empty bands) and 15 min (112 empty bands) on 16 vCPUs (AMD EPYC).", "Together these used 5.1 vCPU-hours."]}}